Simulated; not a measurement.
{"series": "Al0.67Sc0.33N with 3n Ca on cation sites and n anion vacancies, in a cell of 48 formula units, stress-free", "what_changes": "the number n", "about": "These values are gathered from the members' own records, and the series may have further members that aren't given here. A pair of members is compared in the methods that have both. The methods disagree on it if two put it in opposite orders, each by more than any stated margin, and it's otherwise too close to tell if one is within that margin. Signs are counted likewise. A percentage is null where the mean size is within the margin. Agreement between methods doesn't show that they're right.", "quantities": [{"quantity": "the rock salt phase's energy over the wurtzite phase's, in meV per formula unit", "methods_and_checks": ["DFT, from structures that the learned potential PET-MAD proposed. Each semilocal functional has its own relaxations, and any other method is a single point on those of r²SCAN+rVV10. Rock salt's cations are always quasi-random. The nearest checks against measurements follow, for r²SCAN+rVV10. The dopant's share past which rock salt is lower than wurtzite, against where it first appears in films: 33% off on 4 values (mark 25%). This missed our marks. It's 49% against 35 to 40% in AlScN, 37% against 58% in ZnMgO, and 19% against 30% in AlCrN."], "members": [{"member": "n = 0 (Al32Sc16N48)", "r²SCAN+rVV10": 101.9, "r²SCAN": 147.4, "PBEsol": 26.4, "LDA": 3.3, "HSE06": 109.0}, {"member": "n = 1 (Al29Sc16Ca3N47)", "r²SCAN+rVV10": 97.4, "r²SCAN": 140.1, "PBEsol": 29.8, "LDA": 7.1, "HSE06": 111.6}, {"member": "n = 2 (Al26Sc16Ca6N46)", "note": "The wurtzite phase isn't kept in PBEsol and LDA.", "r²SCAN+rVV10": 82.1, "r²SCAN": 118.6, "HSE06": 98.9}, {"member": "n = 3 (Al23Sc16Ca9N45)", "note": "The wurtzite phase isn't kept in r²SCAN, PBEsol and LDA. Its own record lists a doubt. In r²SCAN, the rock salt phase distorted past our own limit of 0.40 Å rms.", "r²SCAN+rVV10": 9.3, "HSE06": 25.3}], "agreement": {"margin": 2.0, "all methods": {"on_each_member's_sign": {"agree": 4, "disagree": 0}, "on_each_pair's_order": {"agree": 5, "disagree": 1}}, "HSE06 against r²SCAN+rVV10": {"on_each_member's_sign": {"agree": 4, "disagree": 0}, "on_each_pair's_order": {"agree": 5, "disagree": 1}, "mean_difference": 13.5, "mean_absolute_difference_as_percent_of_the_mean_size": 18.6, "mean_absolute_difference_in_changes_between_members_as_percent_of_their_mean_size": 10.5}, "r²SCAN against r²SCAN+rVV10": {"on_each_member's_sign": {"agree": 3, "disagree": 0}, "on_each_pair's_order": {"agree": 3, "disagree": 0}, "mean_difference": 41.6, "mean_absolute_difference_as_percent_of_the_mean_size": 44.3, "mean_absolute_difference_in_changes_between_members_as_percent_of_their_mean_size": 45.5}, "PBEsol against r²SCAN+rVV10": {"on_each_member's_sign": {"agree": 2, "disagree": 0}, "on_each_pair's_order": {"agree": 0, "disagree": 1}, "mean_difference": -71.6, "mean_absolute_difference_as_percent_of_the_mean_size": 71.8, "mean_absolute_difference_in_changes_between_members_as_percent_of_their_mean_size": 175.6}, "LDA against r²SCAN+rVV10": {"on_each_member's_sign": {"agree": 2, "disagree": 0}, "on_each_pair's_order": {"agree": 0, "disagree": 1}, "mean_difference": -94.5, "mean_absolute_difference_as_percent_of_the_mean_size": 94.8, "mean_absolute_difference_in_changes_between_members_as_percent_of_their_mean_size": 184.4}}}, {"quantity": "the wurtzite phase's gap, in eV", "methods_and_checks": ["DFT, from structures that the learned potential PET-MAD proposed. Each semilocal functional has its own relaxations, and any other method is a single point on those of r²SCAN+rVV10. The gap counts a defect's level. The nearest checks against measurements follow. The HSE06 gap, against AlScN, AlBN, AlYN and ZnMgO films: 12% off on 13 values (mark 10%); the changes are 39% off; 7 of 8 go the right way. This missed our marks."], "members": [{"member": "n = 0 (Al32Sc16N48)", "r²SCAN+rVV10": 3.7, "r²SCAN": 3.75, "PBEsol": 3.19, "LDA": 3.14, "HSE06": 4.58}, {"member": "n = 1 (Al29Sc16Ca3N47)", "r²SCAN+rVV10": 2.72, "r²SCAN": 2.76, "PBEsol": 2.31, "LDA": 2.34, "HSE06": 3.43}, {"member": "n = 2 (Al26Sc16Ca6N46)", "note": "The wurtzite phase isn't kept in PBEsol and LDA.", "r²SCAN+rVV10": 2.04, "r²SCAN": 2.12, "HSE06": 2.7}, {"member": "n = 3 (Al23Sc16Ca9N45)", "note": "The wurtzite phase isn't kept in r²SCAN, PBEsol and LDA.", "r²SCAN+rVV10": 1.59, "HSE06": 2.22}], "agreement": {"margin": 0.03, "all methods": {"on_each_member's_sign": {"agree": 4, "disagree": 0}, "on_each_pair's_order": {"agree": 6, "disagree": 0}}, "HSE06 against r²SCAN+rVV10": {"on_each_member's_sign": {"agree": 4, "disagree": 0}, "on_each_pair's_order": {"agree": 6, "disagree": 0}, "mean_difference": 0.72, "mean_absolute_difference_as_percent_of_the_mean_size": 28.7, "mean_absolute_difference_in_changes_between_members_as_percent_of_their_mean_size": 11.4}, "r²SCAN against r²SCAN+rVV10": {"on_each_member's_sign": {"agree": 3, "disagree": 0}, "on_each_pair's_order": {"agree": 3, "disagree": 0}, "mean_difference": 0.0567, "mean_absolute_difference_as_percent_of_the_mean_size": 2.0, "mean_absolute_difference_in_changes_between_members_as_percent_of_their_mean_size": 2.4}, "PBEsol against r²SCAN+rVV10": {"on_each_member's_sign": {"agree": 2, "disagree": 0}, "on_each_pair's_order": {"agree": 1, "disagree": 0}, "mean_difference": -0.46, "mean_absolute_difference_as_percent_of_the_mean_size": 14.3, "mean_absolute_difference_in_changes_between_members_as_percent_of_their_mean_size": 10.2}, "LDA against r²SCAN+rVV10": {"on_each_member's_sign": {"agree": 2, "disagree": 0}, "on_each_pair's_order": {"agree": 1, "disagree": 0}, "mean_difference": -0.47, "mean_absolute_difference_as_percent_of_the_mean_size": 14.6, "mean_absolute_difference_in_changes_between_members_as_percent_of_their_mean_size": 18.4}}}, {"quantity": "the barrier to uniform reversal by the layered hexagonal structure, in meV per formula unit", "methods_and_checks": ["DFT, from structures that the learned potential PET-MAD proposed. Each semilocal functional has its own relaxations, and any other method is a single point on those of r²SCAN+rVV10. A barrier is its top over the starting state, so it leaves out the larger climb from any lower structure on the way. Barriers have no measured values. The nearest checks against measurements follow, for r²SCAN+rVV10. The steepest slope of a uniform reversal's energy against its polarisation, in stress-free cells, against alloy films' coercive fields: 4.0 times as large on 9 values (mark 50%). This missed our marks. In clamped AlScN it's 6 times. Films switch by nuclei and moving walls. That slope's relative changes, against those of coercive fields: the changes are 39% off; 12 of 14 go the right way. This met our marks."], "members": [{"member": "n = 0 (Al32Sc16N48)", "r²SCAN+rVV10": 81.8, "r²SCAN": 91.2, "PBEsol": 52.7, "LDA": 46.0, "HSE06": 80.3}, {"member": "n = 1 (Al29Sc16Ca3N47)", "r²SCAN+rVV10": 71.8, "r²SCAN": 79.1, "PBEsol": 46.5, "LDA": 41.4, "HSE06": 70.8}, {"member": "n = 2 (Al26Sc16Ca6N46)", "note": "The wurtzite phase isn't kept in PBEsol and LDA.", "r²SCAN+rVV10": 45.3, "r²SCAN": 53.0, "HSE06": 44.8}, {"member": "n = 3 (Al23Sc16Ca9N45)", "note": "No value, as the reversed state had 14 of its 24 columns turn back."}], "agreement": {"margin": 2.0, "all methods": {"on_each_member's_sign": {"agree": 3, "disagree": 0}, "on_each_pair's_order": {"agree": 3, "disagree": 0}}, "r²SCAN against r²SCAN+rVV10": {"on_each_member's_sign": {"agree": 3, "disagree": 0}, "on_each_pair's_order": {"agree": 3, "disagree": 0}, "mean_difference": 8.13, "mean_absolute_difference_as_percent_of_the_mean_size": 12.3, "mean_absolute_difference_in_changes_between_members_as_percent_of_their_mean_size": 5.8}, "HSE06 against r²SCAN+rVV10": {"on_each_member's_sign": {"agree": 3, "disagree": 0}, "on_each_pair's_order": {"agree": 3, "disagree": 0}, "mean_difference": -1.0, "mean_absolute_difference_as_percent_of_the_mean_size": 1.5, "mean_absolute_difference_in_changes_between_members_as_percent_of_their_mean_size": 2.7}, "PBEsol against r²SCAN+rVV10": {"on_each_member's_sign": {"agree": 2, "disagree": 0}, "on_each_pair's_order": {"agree": 1, "disagree": 0}, "mean_difference": -27.2, "mean_absolute_difference_as_percent_of_the_mean_size": 35.4, "mean_absolute_difference_in_changes_between_members_as_percent_of_their_mean_size": 38.0}, "LDA against r²SCAN+rVV10": {"on_each_member's_sign": {"agree": 2, "disagree": 0}, "on_each_pair's_order": {"agree": 1, "disagree": 0}, "mean_difference": -33.1, "mean_absolute_difference_as_percent_of_the_mean_size": 43.1, "mean_absolute_difference_in_changes_between_members_as_percent_of_their_mean_size": 54.0}}}, {"quantity": "the barrier on the lowest free path found, in meV per formula unit", "methods_and_checks": ["DFT, from structures that the learned potential PET-MAD proposed. Each semilocal functional has its own relaxations, and any other method is a single point on those of r²SCAN+rVV10. A barrier is its top over the starting state, so it leaves out the larger climb from any lower structure on the way. On a free path the rows of atoms needn't reverse in step, so its barrier depends on the cell's size. The main method is r²SCAN+rVV10. The other methods have only the saddle that is highest in the main one. Barriers have no measured values. The nearest checks against measurements follow, for r²SCAN+rVV10. The steepest slope of a uniform reversal's energy against its polarisation, in stress-free cells, against alloy films' coercive fields: 4.0 times as large on 9 values (mark 50%). This missed our marks. In clamped AlScN it's 6 times. Films switch by nuclei and moving walls. That slope's relative changes, against those of coercive fields: the changes are 39% off; 12 of 14 go the right way. This met our marks."], "members": [{"member": "n = 0 (Al32Sc16N48)", "r²SCAN+rVV10": 60.0, "r²SCAN": 58.1, "PBEsol": 56.9, "HSE06": 56.9}, {"member": "n = 1 (Al29Sc16Ca3N47)", "note": "Its own record lists a doubt. In PBEsol and LDA no saddle was found near the free path's top, so it has no value there.", "r²SCAN+rVV10": 62.3, "r²SCAN": 70.3, "HSE06": 61.3}, {"member": "n = 2 (Al26Sc16Ca6N46)", "note": "The wurtzite phase isn't kept in PBEsol and LDA.", "r²SCAN+rVV10": 32.3, "r²SCAN": 38.0, "HSE06": 32.7}, {"member": "n = 3 (Al23Sc16Ca9N45)", "note": "No value, for a reason that its own record gives."}]}, {"quantity": "the polarisation that reverses by the layered hexagonal structure, in μC/cm²", "methods_and_checks": ["DFT, from structures that the learned potential PET-MAD proposed. Each semilocal functional has its own relaxations, and any other method is a single point on those of r²SCAN+rVV10. The nearest checks against measurements follow, for r²SCAN+rVV10. The polarisation, against the remanent one of AlScN, AlBN, AlYN, AlGdN, GaScN and ZnMgO films: 7% off on 15 values (mark 10%); the changes are 37% off; 6 of 6 go the right way. This met our marks."], "members": [{"member": "n = 0 (Al32Sc16N48)", "r²SCAN+rVV10": 110.5, "r²SCAN": 111.3, "PBEsol": 108.4, "LDA": 108.6}, {"member": "n = 1 (Al29Sc16Ca3N47)", "r²SCAN+rVV10": 93.5, "r²SCAN": 94.5, "PBEsol": 91.0, "LDA": 90.6}, {"member": "n = 2 (Al26Sc16Ca6N46)", "note": "The wurtzite phase isn't kept in PBEsol and LDA.", "r²SCAN+rVV10": 75.2, "r²SCAN": 77.3}, {"member": "n = 3 (Al23Sc16Ca9N45)", "note": "No value, as the reversed state had 14 of its 24 columns turn back."}], "agreement": {"margin": 0.3, "all methods": {"on_each_member's_sign": {"agree": 3, "disagree": 0}, "on_each_pair's_order": {"agree": 3, "disagree": 0}}, "r²SCAN against r²SCAN+rVV10": {"on_each_member's_sign": {"agree": 3, "disagree": 0}, "on_each_pair's_order": {"agree": 3, "disagree": 0}, "mean_difference": 1.3, "mean_absolute_difference_as_percent_of_the_mean_size": 1.4, "mean_absolute_difference_in_changes_between_members_as_percent_of_their_mean_size": 3.7}, "PBEsol against r²SCAN+rVV10": {"on_each_member's_sign": {"agree": 2, "disagree": 0}, "on_each_pair's_order": {"agree": 1, "disagree": 0}, "mean_difference": -2.3, "mean_absolute_difference_as_percent_of_the_mean_size": 2.3, "mean_absolute_difference_in_changes_between_members_as_percent_of_their_mean_size": 2.4}, "LDA against r²SCAN+rVV10": {"on_each_member's_sign": {"agree": 2, "disagree": 0}, "on_each_pair's_order": {"agree": 1, "disagree": 0}, "mean_difference": -2.4, "mean_absolute_difference_as_percent_of_the_mean_size": 2.4, "mean_absolute_difference_in_changes_between_members_as_percent_of_their_mean_size": 5.9}}}]}